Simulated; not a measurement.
{"material": "amorphous SiO₂/largely crystalline HfO₂ with an oxide layer of 50% Ge and 50% Li, at 3.6×10¹⁴ cations/cm²", "family": "thinner and thicker dipole layers between amorphous silica and largely crystalline hafnia", "design": {"dopant": "Li", "codopant": "Ge", "share": 50, "cations": 4}, "added_cations_1e14_per_cm2": {"Ge": 1.81, "Li": 1.81}, "method": "Learned potentials made this structure. NEP89 quenched the two films, and PET-MAD relaxed them, and then, with every mass set to 25 u, melted the middle of the stack at 5000 K, held it at 3200 K for 4.5 ps, cooled it to 1400 K in 9 ps and then to 100 K, and relaxed it. r²SCAN at 500 eV (PAW, Γ point, dipole correction) then relaxed it for up to 12 steps, towards 0.12 eV/Å. Atoms tagged 0 stayed where the potentials put them, and those tagged 2 moved as one body. The undoped stacks' and crystalline oxides' values were calculated beforehand in the DFT code, with the same PAW files. A threshold shift is the vacuum step of a blank, which is the same stack with a layer of HfO₂, less this stack's. The blank's layer has as many cations as this one. What HSE06 adds to the blank is taken from a blank with eight. No cell was tested for whether bonds still join the silica to the hafnia.", "check_against_measurements": "At this dose the method failed its check. With La, Al and Y, mean shifts from the blank were 0.165 V off, where predicting no shift gives 0.166, though the three came out in the measured order. From the stack with no layer, which wasn't the check's zero, they were 0.05 V off. The measured values were interpolated or scaled from other doses, and the other elements and quantities are unchecked at this one. No measured shift was compared for Ge. No measured shift was compared for Li.", "limits": "There is no silicon channel, gate metal or fixed charge, and the layer was put at the interface by hand. The potentials have no explicit long-range electrostatics. PET-MAD's energies favour large dipoles more than r²SCAN's do, so it probably exaggerates differences between layers. The slab's free faces can set its gap. The melt's height is fixed by an assumed volume for each oxide, which the added thickness mostly repeats.", "note": "This is one small glass. Its step scatters from glass to glass by 0.6 to 1.2 V, depending on the layer, so only the mean of many is a prediction. A state's shares are as the DFT code divides it among the atoms, and another division would give other shares.", "zero_of_the_shifts": "The blank only adds HfO₂ to HfO₂, which should shift nothing, yet its vacuum step lies 0.21 ± 0.05 V from that of the stack with no layer, for an unknown cause. So the zero of these shifts is unsure by about that much, and those from the blank were mostly more negative than the measured ones.", "threshold_shift_of_all_cells_V": {"mean": -0.476, "standard_error": 0.076, "cells": 126, "mean_from_the_stack_with_no_layer": -0.257}, "r2SCAN": {"vacuum_step_hafnia_less_silica_eV": -1.03, "slab_gap_eV": 4.331, "highest_filled_state_shares": {"O": 0.94, "Si": 0.0, "Hf": 0.05, "Li": 0.0, "Ge": 0.0}, "lowest_empty_state_shares": {"O": 0.49, "Si": 0.02, "Hf": 0.46, "Li": 0.01, "Ge": 0.03}, "threshold_shift_V": -0.399, "largest_force_left_eV_per_angstrom": 0.086, "dopants": {"Ge": {"effective_coordination_number": 4.36, "oxygen_bond_angstrom": 1.811, "share_of_its_oxygens_on_Si": 0.22, "share_of_its_oxygens_on_Hf": 0.78}, "Li": {"effective_coordination_number": 2.82, "oxygen_bond_angstrom": 1.9, "share_of_its_oxygens_on_Si": 0.67, "share_of_its_oxygens_on_Hf": 0.83}}, "Si_O_Si_bridges": 44, "oxygens_on_one_Si": 8, "O_O_bonds": 0}, "structure_from_the_learned_potentials": {"cell_angstrom": [10.5, 10.5, 27.0], "elements": "O O O O O Si Si O O O O O O O Si O O Si O O O Si Si Si Si O O Si O O O Si O Si O O O O O O O Si O O O Si O Si O O Si Si O O Si O Si O O Si Si O O O Si O Si O O Si O Si O O O O Hf Hf O Hf Hf O O O O O O O O Hf O O Hf Hf O Hf O Hf Hf O O O Hf O Hf Hf O Hf O Hf O O O O Hf O Hf Hf O Hf O Hf O Hf O O O O O O O O O O O O O O O Hf Hf Hf O O O O O O Li Ge Li Ge O", "tags": "000100001100000111100001011101001111100100100110101111101101001110011110211212212211111222212122211111211222112122121222111211122212112221212112111111111", "positions_angstrom": [[8.595, 2.858, 5.05], [7.49, 2.323, 7.36], [4.572, 2.184, 7.644], [5.069, 6.919, 11.976], [8.938, 7.068, 8.301], [7.246, 3.088, 5.951], [4.482, 1.883, 6.055], [7.182, 4.684, 6.234], [8.058, 2.483, 11.628], [4.403, 0.363, 9.504], [0.291, 10.341, 7.714], [3.583, 8.041, 5.598], [9.866, 8.601, 6.008], [5.073, 6.066, 6.162], [10.054, 2.414, 5.652], [0.876, 3.963, 10.744], [0.352, 6.346, 11.753], [4.509, 1.973, 9.293], [3.166, 2.492, 10.094], [5.875, 2.416, 5.371], [7.478, 7.368, 6.2], [3.532, 6.531, 6.202], [8.811, 2.454, 8.282], [6.585, 6.437, 11.817], [6.568, 6.095, 6.737], [8.204, 3.543, 9.337], [1.882, 10.127, 10.17], [2.531, 3.774, 10.894], [2.935, 6.519, 7.723], [3.184, 4.97, 9.956], [10.207, 0.818, 5.314], [3.209, 9.513, 6.186], [2.918, 3.899, 12.446], [1.094, 7.329, 12.798], [0.668, 8.879, 12.32], [10.444, 0.872, 11.551], [9.032, 1.151, 9.196], [2.65, 5.409, 5.388], [6.499, 6.269, 8.358], [5.821, 2.648, 10.049], [4.184, 0.282, 5.81], [2.167, 3.931, 5.929], [0.908, 5.921, 9.125], [8.343, 9.506, 7.827], [10.048, 2.59, 7.262], [7.905, 6.458, 9.35], [6.738, 4.829, 11.372], [9.527, 10.202, 8.724], [7.26, 7.289, 10.594], [0.786, 3.398, 5.226], [3.925, 8.086, 11.921], [0.54, 9.914, 11.08], [9.904, 9.349, 10.038], [3.797, 8.452, 10.324], [0.129, 5.435, 10.456], [2.064, 4.099, 7.564], [3.275, 9.684, 9.404], [1.779, 2.529, 14.968], [1.741, 9.798, 5.59], [9.154, 1.513, 12.325], [8.673, 8.107, 7.032], [3.147, 9.31, 7.788], [9.032, 5.569, 10.194], [7.726, 4.234, 16.292], [6.64, 7.74, 14.618], [3.262, 2.797, 5.525], [2.335, 5.307, 8.634], [4.17, 9.418, 12.824], [4.983, 9.469, 18.227], [7.172, 3.399, 10.608], [7.264, 7.064, 13.201], [0.245, 10.005, 6.124], [3.989, 2.599, 21.883], [7.841, 6.14, 18.056], [7.785, 7.418, 15.773], [1.547, 2.598, 21.944], [9.059, 0.79, 17.845], [2.696, 4.347, 21.518], [9.197, 7.847, 19.929], [1.127, 9.536, 16.532], [0.108, 6.097, 20.419], [9.237, 9.602, 21.88], [5.081, 6.131, 18.092], [2.539, 6.054, 18.046], [8.309, 0.265, 13.034], [10.413, 7.815, 16.537], [2.599, 2.588, 17.54], [9.237, 2.602, 21.882], [6.795, 2.599, 21.937], [2.695, 0.847, 21.517], [6.476, 0.85, 20.119], [2.436, 7.888, 16.263], [7.942, 4.349, 21.511], [3.718, 4.382, 17.699], [1.547, 9.596, 21.942], [0.11, 2.599, 20.414], [9.199, 0.856, 19.926], [3.287, 3.483, 14.337], [3.904, 0.666, 17.739], [6.285, 9.294, 14.402], [5.191, 4.089, 16.23], [2.476, 9.657, 18.138], [2.696, 7.846, 21.52], [5.367, 0.885, 16.295], [1.217, 6.173, 16.428], [5.358, 6.1, 20.409], [6.472, 4.35, 20.12], [7.943, 7.848, 21.512], [0.709, 6.881, 14.289], [6.521, 2.515, 16.719], [3.949, 0.85, 19.932], [0.275, 1.036, 16.531], [6.796, 6.1, 21.935], [3.989, 9.602, 21.889], [8.874, 7.93, 17.832], [3.947, 7.853, 19.932], [3.615, 7.925, 17.903], [7.946, 0.85, 21.509], [1.224, 0.848, 20.128], [0.111, 9.597, 20.413], [10.385, 6.0, 18.233], [9.141, 4.359, 17.836], [5.074, 2.557, 18.273], [5.358, 2.599, 20.41], [2.801, 4.872, 15.82], [0.193, 4.248, 16.377], [10.392, 9.631, 18.27], [1.222, 4.35, 20.132], [1.549, 6.097, 21.95], [3.992, 6.1, 21.886], [7.923, 9.646, 17.794], [6.797, 9.6, 21.937], [5.427, 6.848, 15.204], [2.674, 7.265, 12.515], [9.194, 4.355, 19.927], [3.945, 4.353, 19.93], [9.237, 6.098, 21.891], [10.409, 2.684, 18.286], [1.224, 7.844, 20.131], [4.539, 0.05, 14.529], [5.358, 9.6, 20.414], [6.473, 5.806, 16.604], [8.124, 1.257, 15.933], [6.474, 7.85, 20.12], [9.71, 2.115, 13.748], [4.488, 1.922, 13.978], [7.848, 2.49, 18.185], [3.005, 10.492, 15.817], [7.04, 9.524, 12.65], [9.171, 0.669, 14.651], [9.626, 7.878, 14.815], [1.04, 2.653, 16.617], [10.082, 9.744, 14.976]]}, "structure_after_r2SCAN": {"cell_angstrom": [10.5, 10.5, 27.0], "elements": "O O O O O Si Si O O O O O O O Si O O Si O O O Si Si Si Si O O Si O O O Si O Si O O O O O O O Si O O O Si O Si O O Si Si O O Si O Si O O Si Si O O O Si O Si O O Si O Si O O O O Hf Hf O Hf Hf O O O O O O O O Hf O O Hf Hf O Hf O Hf Hf O O O Hf O Hf Hf O Hf O Hf O O O O Hf O Hf Hf O Hf O Hf O Hf O O O O O O O O O O O O O O O Hf Hf Hf O O O O O O Li Ge Li Ge O", "tags": "000100001100000111100001011101001111100100100110101111101101001110011110211212212211111222212122211111211222112122121222111211122212112221212112111111111", "positions_angstrom": [[8.595, 2.858, 5.05], [7.49, 2.323, 7.36], [4.572, 2.184, 7.644], [4.996, 6.506, 11.767], [8.938, 7.068, 8.301], [7.246, 3.088, 5.951], [4.482, 1.883, 6.055], [7.182, 4.684, 6.234], [8.097, 2.214, 11.634], [4.476, 0.26, 9.482], [0.291, 10.341, 7.714], [3.583, 8.041, 5.598], [9.866, 8.601, 6.008], [5.073, 6.066, 6.162], [10.054, 2.414, 5.652], [0.882, 3.918, 10.69], [0.064, 6.298, 11.676], [4.51, 1.864, 9.265], [3.125, 2.371, 9.98], [5.875, 2.416, 5.371], [7.478, 7.368, 6.2], [3.532, 6.531, 6.202], [8.811, 2.454, 8.282], [6.529, 6.092, 11.787], [6.568, 6.095, 6.737], [8.163, 3.423, 9.385], [2.003, 9.953, 10.166], [2.532, 3.66, 10.791], [2.935, 6.519, 7.723], [3.211, 4.868, 9.9], [10.207, 0.818, 5.314], [3.209, 9.513, 6.186], [3.008, 3.682, 12.314], [1.106, 7.149, 12.576], [0.764, 8.751, 12.238], [10.594, 0.786, 11.431], [9.032, 1.137, 9.186], [2.65, 5.409, 5.388], [6.499, 6.269, 8.358], [5.816, 2.453, 10.07], [4.184, 0.282, 5.81], [2.167, 3.931, 5.929], [0.933, 5.938, 9.144], [8.343, 9.506, 7.827], [10.048, 2.59, 7.262], [7.907, 6.4, 9.327], [6.767, 4.524, 11.414], [9.527, 10.202, 8.724], [7.291, 7.067, 10.697], [0.786, 3.398, 5.226], [3.92, 7.713, 11.625], [0.632, 9.794, 11.011], [9.945, 9.292, 9.988], [3.98, 8.254, 10.088], [0.082, 5.356, 10.387], [2.064, 4.099, 7.564], [3.375, 9.571, 9.371], [2.009, 1.97, 14.622], [1.741, 9.798, 5.59], [9.245, 1.242, 12.248], [8.673, 8.107, 7.032], [3.147, 9.31, 7.788], [9.015, 5.407, 10.004], [7.895, 3.658, 15.976], [6.626, 7.416, 14.62], [3.262, 2.797, 5.525], [2.335, 5.307, 8.634], [4.138, 8.945, 12.64], [5.195, 8.893, 17.893], [7.183, 3.132, 10.64], [7.057, 6.509, 13.275], [0.245, 10.005, 6.124], [4.2, 1.964, 21.545], [8.048, 5.512, 17.757], [7.885, 6.95, 15.591], [1.759, 1.964, 21.606], [9.211, 0.193, 17.53], [2.908, 3.713, 21.18], [9.408, 7.213, 19.591], [1.303, 8.89, 16.202], [0.32, 5.462, 20.081], [9.449, 8.968, 21.541], [5.321, 5.424, 17.85], [2.778, 5.472, 17.775], [8.528, -0.144, 12.804], [10.563, 7.171, 16.298], [2.764, 1.979, 17.202], [9.448, 1.968, 21.544], [7.007, 1.965, 21.598], [2.907, 0.213, 21.179], [6.688, 0.216, 19.78], [2.602, 7.277, 15.984], [8.154, 3.715, 21.172], [3.914, 3.762, 17.41], [1.759, 8.962, 21.604], [0.322, 1.965, 20.075], [9.411, 0.221, 19.588], [3.498, 3.01, 14.086], [4.04, 0.053, 17.43], [6.398, 8.918, 14.141], [5.353, 3.544, 15.854], [2.686, 9.018, 17.79], [2.907, 7.212, 21.181], [5.458, 0.364, 15.979], [1.413, 5.578, 16.231], [5.57, 5.466, 20.071], [6.684, 3.716, 19.782], [8.155, 7.214, 21.173], [0.932, 6.61, 14.057], [6.684, 1.943, 16.4], [4.16, 0.216, 19.594], [0.365, 0.475, 16.07], [7.008, 5.466, 21.597], [4.201, 8.968, 21.551], [9.028, 7.365, 17.552], [4.159, 7.219, 19.594], [3.945, 7.301, 17.478], [8.157, 0.216, 21.171], [1.436, 0.214, 19.79], [0.323, 8.963, 20.074], [10.608, 5.33, 17.938], [9.332, 3.716, 17.505], [5.262, 1.999, 17.942], [5.57, 1.965, 20.072], [2.961, 4.304, 15.578], [0.366, 3.647, 16.042], [10.579, 9.061, 17.917], [1.434, 3.716, 19.794], [1.761, 5.463, 21.612], [4.203, 5.466, 21.548], [8.074, 9.061, 17.575], [7.008, 8.966, 21.599], [5.413, 6.747, 15.495], [2.559, 6.923, 11.928], [9.405, 3.721, 19.589], [4.157, 3.719, 19.591], [9.449, 5.464, 21.553], [10.607, 2.034, 17.936], [1.436, 7.209, 19.792], [4.624, -0.374, 14.221], [5.569, 8.966, 20.076], [6.678, 5.248, 16.359], [8.198, 0.619, 15.672], [6.686, 7.216, 19.782], [9.8, 1.722, 13.709], [4.687, 1.47, 13.619], [8.03, 1.915, 17.868], [3.101, 9.937, 15.495], [7.358, 9.023, 12.417], [9.399, 0.147, 14.474], [9.72, 7.254, 14.611], [1.219, 2.056, 16.239], [10.102, 9.102, 14.773]]}, "run_times": ["melt and quench of 2 cells with the learned potential PET-MAD, 64 runs (153 atoms): 1,897 to 5,195 s each on 4 vCPUs (AMD EPYC, Intel Xeon).", "r²SCAN relaxation, 127 runs (153 atoms): 91 to 842 s each on 16 vCPUs (AMD EPYC, Intel Xeon).", "HSE06 single point, 4 runs (153 atoms): 380 to 517 s each on 16 vCPUs (AMD EPYC)."]}